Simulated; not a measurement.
{"formula": "Ba3NiIr2O9", "space_group": "P6_3/mmc", "property": "plasma frequency and Fermi velocity", "method": {"name": "r²SCAN+U (U = 2.4 eV on Ni)", "program": "The DFT code and BoltzTraP2 26.3.1", "known_error": "In our tests on 28 metals, its plasma frequencies missed the measured ones by 13% in the median and were mostly too high, most of all in the magnets Fe and FeSn, at 1.7 and 2.6 times the measured."}, "notes": ["BoltzTraP2 interpolated the bands from 2000 irreducible k-points. The sums over the Fermi surface are at 300 K, without spin–orbit coupling. The plasma frequency is Drude's, unscreened. All electrons are taken to have one mean free path λ, which isn't calculated. Correlations that make electrons heavier are left out.", "These figures depend on the U, and this method can leave a real Mott insulator metallic.", "These are the figures of the magnetic order that is given, and can change much with that order.", "The remaining notes are on the crystal's structure and ground state.", "The magnetic orders were compared without spin–orbit coupling, which is strong on Ir, and can change which is lowest.", "r²SCAN+U can choose the wrong magnetic order, or give one to a crystal that really has none."], "caution": "The crystal's structure or ground state is in some doubt; see the notes after the results.", "structure": {"cell": {"a": 5.765, "c": 14.234}, "sites": [["Ba", "2b", 0, 0, 0.25], ["Ba", "4f", "1/3", "2/3", 0.0856], ["Ni", "2a", 0, 0, 0], ["Ir", "4f", "1/3", "2/3", 0.6563], ["O", "6h", 0.5139, 0.0278, 0.25], ["O", "12k", 0.1706, 0.3412, 0.5824]], "relaxed_in": "r²SCAN+U (U = 2.4 eV on Ni)", "starting_structure": "a calculated one from the Materials Project"}, "values": {"plasma_frequency_eV": 1.13, "rms_fermi_velocity_1e5_m_per_s": 1.18, "resistivity_times_mean_free_path_1e-16_ohm_m2": 52.5, "lowest_plasma_frequency_eV": 0.56, "highest_plasma_frequency_eV": 1.79, "resistivity_times_mean_free_path_along_best_axis_1e-16_ohm_m2": 22.6, "resistivity_times_mean_free_path_along_worst_axis_1e-16_ohm_m2": 155, "spin_polarisation_of_current_percent": -100}, "ground_state": {"method": "r²SCAN+U", "program": "dft", "energy_above_hull_meV_per_atom": 10, "magnetic_order": "ferromagnetic"}, "notes_on_the_results": {"notes": ["The plasma frequency is 0.56 eV in the ab plane and 1.79 along c, with a root mean square of 1.13.", "The resistivity times λ is 155 × 10⁻¹⁶ Ω m² in the ab plane and 22.6 along c, with a harmonic mean of 52.5.", "The mean plasma frequency is 0.00 eV for the majority spin and 1.13 eV for the minority spin, which add in squares. In these sums the two spins have 0.00 and 0.48 states per eV and atom. With one relaxation time, the current's spin polarisation is 100%, in favour of the minority spin.", "The remaining notes are on the crystal's structure and ground state.", "The Ir ions lie on a symmetry axis and, by a rough count from the net moment, may have their d level partly filled. Uniform strains that split it led to no clearly lower state, but no run started from a Jahn–Teller distortion that alternates from ion to ion. So r²SCAN+U could have missed a gap that needs such a distortion, or an order of the orbitals or charges.", "The crystal comes out as a metal with its U, which suits insulators: a U favours moments, and an order of charges or orbitals that would open a gap can be missed.", "Spin–orbit coupling takes the ground state's density of states at the Fermi level from 0.43 to 0.26 per eV per atom."]}, "run_times": {"this_property": ["r²SCAN+U single point with band energies, 18 runs (30 atoms, 576 k-points, spin-polarised): from 46 s (bands at 30 k-points) to 2.9 min (bands at 320 k-points) on 16 vCPUs (AMD EPYC), summing to 39 min.", "BoltzTraP2, band interpolation and Boltzmann transport, 6 runs (30 atoms): from 4 s (14 bands, 120 irreducible k-points) to 55 s (15 bands, 2,000 irreducible k-points) on 4 vCPUs (AMD EPYC), summing to 90 s.", "Together these used 11 vCPU-hours."]}}